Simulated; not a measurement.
{"step": "Al(CH3)Cl* → AlCl* + CH3*", "face": "Mo(110)", "about": "Part of a network of reactions for the thermal atomic layer deposition of Mo on itself. The slab was cut from the crystal at rev-vdW-DF2's lattice (a = 3.149 Å), and is 6.7 Å thick, with its lowest 50% of atoms held. In rev-vdW-DF2's tests of this slab with Cl, CO and an adatom, a finer k-mesh than the energies' moved an energy of adsorption by up to 0.03 eV (1.5%), a wider cell (where the site was the same) by 0.02 eV (0.8%), and more held layers by 0.02 eV (0.9%), where the percentages are of those energies' mean size. ", "method": "Plane-wave PAW DFT in our DFT code. rev-vdW-DF2 made the structures and vibrations, from starts that learned potentials proposed, and r²SCAN+rVV10, optB88-vdW and RPBE are single points on those structures. optB88-vdW is close kin to rev-vdW-DF2, so their agreement shows little, and RPBE has no dispersion, so it binds large fragments too weakly. A star marks what is adsorbed. Each fragment is alone in its cell on a clean face, where a film that grows is crowded and rough. Energies are electronic, with no zero-point energy unless they say so. The slab is Mo64, with its lowest 32 atoms held, in a cell of 1.12 nm² by 25 Å, with a dipole correction. Its k-mesh is 2×2 shifted for structures and 3×3 for energies, which are extrapolated from a Gaussian smearing of 0.2 eV. Each energy had a search for lower electronic states. rev-vdW-DF2's also tested for a magnet, and the other methods have spin only where it found one. Wavenumbers are with the slab held still, so by the reduced mass the stretch of a bond to one of its atoms is too low, by up to about half where that atom is much the lighter. Reactants and products are each at their lowest found, and apart, from runs that aren't among those timed here. Atoms count as bonded within 1.22 times the sum of their covalent radii plus 0.1 Å, and hollows of different stacking aren't told apart.", "search": "The learned potential PET-MAD began 36 scans and 80 guesses with the bonds half made, and refined the lowest, which it also tried at 24 other places. Another learned potential climbed from 32 copies of the lowest tops. DFT tried 4 of the lowest paths, and a lower one may exist. Moves between sites and conformers are taken to be faster than the step. One calculator jumped between all these structures, which is the likely cause of any warning on its trajectory's energy.", "known_errors": ["Against 15 barriers of small molecules on Ru, Rh, Ir and NiAl, derived from measurements (three are those of functionals that match molecular beams, one of them RPBE), the mean absolute error was 0.41 eV (46% of the mean size) in rev-vdW-DF2, 0.50 (55%) in r²SCAN+rVV10, 0.35 (39%) in optB88-vdW and 0.16 (18%) in RPBE. On average rev-vdW-DF2 put the 7 from the gas 0.56 eV (77%) too low, the 5 splittings on the surface 0.29 eV (31%) too low and the 3 recombinations 0.28 eV (22%) too high. In rev-vdW-DF2, 29 differences between them of over 0.2 eV (0.87 on average) were 58% off, and 86% had the right sign. So rev-vdW-DF2 missed our pass mark (0.2 eV and 25%, with differences under 50% off and 85% right in sign). RPBE met it. Trends between faces are barely tested. No measured case had a halogen, a precursor or a large ligand, or was on Mo or a silicide.", "In all 26 whole reactions that were checked against tabulated enthalpies (of metal halides, carbonyls and RuO₄), all four methods put the way from the gaseous precursor to the film too far uphill, by a mean 1.6 to 1.9 eV a molecule (47% to 57% of the mean size). Their spread doesn't show this error, and how it's shared among the steps is unknown.", "A random 162 steps were searched again on PET-MAD alone, about three times as hard and from another seed. In rev-vdW-DF2 its top was over 0.1 eV lower (about 14% of a typical barrier) in 24, and that much higher in 11. Only 10 of the lower ones were converged saddles that lead to the products, and those were at most 0.5 eV lower.", "As a test of the program alone, VASP made r²SCAN+rVV10 single points on the same structures for 1099 steps of smaller fragments without spin. Its barriers differed from our DFT code's by a mean 0.004 eV (0.6% of their mean size), and by at most 0.03."], "outcome": "The top is a saddle that was converged on DFT's forces, with a negative curvature along its mode. DFT relaxations from its two sides gave the structures before and after it. Those could stop at 0.05 eV/Å, so either may be a shelf and no true minimum.", "top_above_the_reactants_eV": {"rev-vdW-DF2": 0.23, "r²SCAN+rVV10": 0.28, "optB88-vdW": 0.31, "RPBE": 0.62, "range": "0.39 eV, 108% of their mean size (0.08 eV without RPBE)"}, "reaction_energy_eV": {"rev-vdW-DF2": -0.71, "r²SCAN+rVV10": -0.75, "optB88-vdW": -0.63, "RPBE": -0.6, "range": "0.15 eV, 22% of their mean size (0.12 eV without RPBE)", "signs": "agree"}, "rates": {"about": "By transition-state theory, at kT/h over the highest in free energy of the top and the two sides, with no tunnelling, diffusion or count of equivalent paths. Where two fragments meet, a constant is per site, and is to be multiplied by both coverages. The adsorbate's atoms vibrate harmonically on a rigid slab, with imaginary modes and those under 50 cm⁻¹ raised to that, which understates the entropy of what is loosely bound.", "°C": [200, 300, 400], "forward": {"rev-vdW-DF2_zero_point_change_to_the_top_eV": -0.04, "rev-vdW-DF2_prefactor_over_the_top_at_300_°C_per_s": "7.8e+11", "log10_rate_constant_per_s": {"rev-vdW-DF2": [9.9, 10.2, 10.5], "r²SCAN+rVV10": [9.4, 9.8, 10.1], "optB88-vdW": [9.1, 9.6, 9.9], "RPBE": [5.7, 6.8, 7.5], "range": [4.2, 3.4, 3.0], "range_without_RPBE": [0.8, 0.6, 0.6]}}, "backward": {"rev-vdW-DF2_zero_point_change_to_the_top_eV": -0.01, "rev-vdW-DF2_prefactor_over_the_top_at_300_°C_per_s": "2.1e+12", "log10_rate_constant_per_s": {"rev-vdW-DF2": [2.5, 4.2, 5.4], "r²SCAN+rVV10": [1.5, 3.4, 4.8], "optB88-vdW": [2.5, 4.2, 5.4], "RPBE": [-0.6, 1.7, 3.3], "range": [3.1, 2.5, 2.1], "range_without_RPBE": [1.0, 0.8, 0.6]}}}, "in_rev-vdW-DF2": {"apart": {"Al(CH3)Cl*": "Al to 4 Mo; C to 1 Mo; H to 1 Mo", "AlCl*": "Al to 4 Mo", "CH3*": "C to 3 Mo"}, "along_the_path": {"before": {"eV_against_the_top_on_the_structures_mesh": -0.01, "parting_Al1–C2_Å": 2.23, "bonded": "Al to 3 Mo; C to 2 Mo; H to 1 Mo; Cl to 1 Mo"}, "top": {"eV_against_the_top_on_the_structures_mesh": 0.0, "parting_Al1–C2_Å": 2.4, "bonded": "Al to 3 Mo; C to 2 Mo; H to 1 Mo; Cl to 1 Mo"}, "after": {"eV_against_the_top_on_the_structures_mesh": -0.73, "parting_Al1–C2_Å": 4.75, "bonded": "Al to 4 Mo; C to 3 Mo; Cl to 1 Mo"}}, "at_the_top": {"bonds_to_the_slab_Å": {"Al1–Mo(s)": [2.59, 2.64, 2.78], "C2–Mo(s)": [2.38, 2.52], "H3–Mo(s)": [2.09], "Cl6–Mo(s)": [2.69]}, "own_bonds_Å": {"Al1–C2": 2.4, "C2–H3": 1.15, "C2–H4": 1.12, "C2–H5": 1.12, "Al1–Cl6": 2.24}, "bader_charge_e": -0.4, "bader_charges_e": {"Al1": 1.02, "C2": -0.58, "H3": -0.03, "H4": 0.0, "H5": -0.03, "Cl6": -0.78}, "work_function_eV": {"clean": 4.84, "with_it": 4.4}, "d_band_centre_of_the_bonded_atoms_when_clean_eV": -0.21, "largest_move_of_a_slab_atom_Å": 0.09, "wavenumbers_cm-1": "106i 71 91 126 144 210 246 325 353 385 564 682 1192 1346 1415 2475 2704 2769", "structure_Å": "Al1 0.00 0.00 2.09; C2 -0.95 2.20 2.01; H3 -2.09 2.26 2.02; H4 -0.61 3.25 2.22; H5 -0.81 1.76 3.04; Cl6 -1.97 -0.89 2.69; Mo(s) 0.28 1.66 0.06; Mo(s) 1.26 -0.94 0.03; Mo(s) -1.59 -0.99 0.04; Mo(s) -2.44 1.71 0.03"}}, "doubts": ["Some of these results are doubtful; see the notes after them."], "notes_on_the_results": {"doubts": ["Al(CH3)Cl* has a pose 0.72 eV lower in rev-vdW-DF2 that counts as broken, though its Al–Cl distance is only 3.02 Å, so its energy depends on where a bond is taken to end."]}, "run_times": ["a search for a fragment's poses with the learned potential PET-MAD (70 atoms): 357 s on 16 vCPUs (Intel Xeon).", "a search for a step's saddles with the learned potential PET-MAD (70 atoms): 3,753 s on 16 vCPUs (Intel Xeon).", "rev-vdW-DF2 search for a saddle and its ends in our DFT code, with the learned potential PET-MAD choosing the steps, 2 runs (70 atoms): 549 to 1,878 s each on 16 vCPUs (AMD EPYC, Intel Xeon).", "rev-vdW-DF2 relaxation of a slab in our DFT code (64 atoms): 29 s on 16 vCPUs (AMD EPYC).", "rev-vdW-DF2 single point on a slab in our DFT code, with a search for lower electronic states, 3 runs (64 to 70 atoms): 20 to 303 s each on 16 vCPUs (AMD EPYC).", "r²SCAN+rVV10 single point on a slab in our DFT code, with a search for lower electronic states, 2 runs (64 to 70 atoms): 166 to 189 s each on 16 vCPUs (AMD EPYC).", "optB88-vdW single point on a slab in our DFT code, with a search for lower electronic states, 2 runs (64 to 70 atoms): 41 to 230 s each on 16 vCPUs (AMD EPYC, Intel Xeon).", "RPBE single point on a slab in our DFT code, with a search for lower electronic states, 2 runs (64 to 70 atoms): 45 to 120 s each on 16 vCPUs (AMD EPYC, Intel Xeon).", "searches for saddles and their ends with a learned potential, and not DFT (70 atoms): 31 s on one shared H100.", "rev-vdW-DF2 force constants of an adsorbate by finite differences in our DFT code (70 atoms): 810 s on 16 vCPUs (Intel Xeon)."]}